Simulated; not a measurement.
{"formula": "Ba2Zn3Al", "space_group": "Fmmm", "property": "electric field gradients and quadrupole couplings", "method": {"name": "r²SCAN", "program": "dft", "known_error": "In our tests on 74 crystals, 83 quadrupole couplings of various elements lay typically 10% from the measured ones, and within 25% four times in five, though small ones can be far off."}, "notes": ["The gradients are for atoms at rest. Vzz is the tensor's principal value of largest size. A coupling is the size of eQVzz/h, for the isotope's tabulated quadrupole moment Q (Stone, IAEA, INDC(NDS)-0833, 2021). A site's number counts its element's sites in the structure's order."], "caution": "Some of these results are doubtful; see the notes after them.", "values": {"sites": {"Ba1": {"Vzz_1e21_V_per_m2": -9.55, "asymmetry": 0.45, "isotope": "137Ba", "quadrupole_coupling_size_MHz": 54.5, "highest_NQR_line_MHz": 28.1}, "Ba2": {"Vzz_1e21_V_per_m2": -10.9, "asymmetry": 0.36, "isotope": "137Ba", "quadrupole_coupling_size_MHz": 62.3, "highest_NQR_line_MHz": 31.8}, "Zn1": {"Vzz_1e21_V_per_m2": 6.2, "asymmetry": 0.66, "isotope": "67Zn", "quadrupole_coupling_size_MHz": 18.3, "highest_NQR_line_MHz": 5.12}, "Zn2": {"Vzz_1e21_V_per_m2": 4.9, "asymmetry": 0.87, "isotope": "67Zn", "quadrupole_coupling_size_MHz": 14.4, "highest_NQR_line_MHz": 3.9}, "Al": {"Vzz_1e21_V_per_m2": 0.33, "asymmetry": 0.19, "Vzz_axis": "along c (towards a neighbouring Zn)", "isotope": "27Al", "quadrupole_coupling_size_MHz": 1.15, "highest_NQR_line_MHz": 0.344}}}, "structure": {"cell": {"a": 10.103, "b": 8.988, "c": 15.543}, "sites": [["Ba", "8f", 0.25, 0.25, 0.25], ["Ba", "8g", 0.2349, 0, 0], ["Zn", "8i", 0, 0, 0.1688], ["Zn", "16m", 0, 0.2536, 0.0829], ["Al", "8i", 0, 0, 0.3357]], "relaxed_in": "r²SCAN", "starting_structure": "a guess, made by putting other elements into a known structure and scaling its cell"}, "ground_state": {"method": "r²SCAN", "program": "dft", "energy_above_hull_meV_per_atom": 61, "magnetic_order": "none"}, "notes_on_the_results": {"notes": ["At Al, a coarser mesh of k-points changes the gradient by 9%.", "By Löwdin's projections, Al's p orbital along the axis of Vzz holds 0.97 electrons, and the two across it 0.98 each on average. These counts move charge from anions to cations, so they compare only between sites with like neighbours, and to about 0.03 electron. In our tests an imbalance of under 0.2 electron followed the gradient poorly.", "At Ba1, Ba2, Zn1 and Zn2, a coarser mesh of k-points may change the gradient by up to a quarter, or by 0.04 × 10²¹ V/m² where it is small.", "Where the asymmetry is near 1, Vzz's sign and axis say little.", "The remaining notes are on the crystal's structure and ground state.", "The crystal's relaxation moved far from the starting structure.", "Another structure of this formula, one from Alexandria in space group Cm, lies 30 meV per atom below the crystal."]}, "run_times": {"this_property": ["r²SCAN single point with electric field gradients, 2 runs (12 atoms): 11 s (512 k-points) and 14 s (288 k-points) on 16 vCPUs.", "r²SCAN single point (12 atoms, 256 k-points): 17 s on 16 vCPUs (Intel Xeon).", "Together these used 11 vCPU-minutes."]}}